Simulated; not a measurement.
{"formula": "NaEuTl2", "space_group": "Fm-3m", "property": "orbital make-up of the electronic states", "method": {"name": "r²SCAN, with Löwdin's projections of the states", "program": "our DFT code", "known_error": "In our tests on 61 crystals, our DFT code and VASP agreed within 0.05 eV on a centre and 1 point on a share nine times in ten, but another choice of orbitals often changes a share by 10 to 60% of itself, and typically moves a centre by 0.1 eV, or by 0.3 for an early metal's d and 0.7 for a metal's p."}, "notes": ["Our DFT code projects the states on free atoms' orbitals, made orthogonal by Löwdin's method, and our own script averages over energy, so counts and shares are approximate.", "A shell's centre is the mean energy of the middle 80% of its filled states, over all its element's atoms, and its marks are the means around their 10% and 90% points. Its count includes its share of the bonds, so a formally empty shell has one too.", "Energies are from the Fermi level, and states are counted down to −12 eV, or −17 for Eu 5d, Tl 6s and Tl 6p. A shell may have gaps between its marks, so its centre is a mean and needn't be a level. Weight in a distant band can pull a mark far out, and the centre too.", "Densities of states are of both spins, and are converged to about 5%, except beside narrow peaks and in dips. Those at the Fermi level are averaged over about 0.1 eV, so beside a steep edge they take in its tail.", "The rest of the states lies in shells that aren't named, such as most elements' outer s, or in no orbital, as between the atoms. Most metals' empty p shells aren't projected on, so their neighbours' counts and shares take in part of that weight.", "The d shell of Eu is wide enough to take in part of the neighbours' states, so its weight in the filled states and at the Fermi level can be too high.", "These states are calculated without spin–orbit coupling, which would split Eu 4f and Tl 6p.", "The remaining notes are on the crystal's structure and ground state.", "r²SCAN puts Eu's filled 4f levels too high, which narrows the gap of a compound of divalent Eu or closes it, and its volume can be 5% too small.", "r²SCAN can choose the wrong magnetic order in a metal."], "caution": "The crystal's structure or ground state is in some doubt; see the notes after the results.", "structure": {"cell": {"a": 7.687}, "sites": [["Na", "4a", 0, 0, 0], ["Eu", "4b", 0.5, 0.5, 0.5], ["Tl", "8c", 0.25, 0.25, 0.25]], "relaxed_in": "r²SCAN", "starting_structure": "a calculated one from the Materials Project"}, "values": {"filled_shells": {"Eu 5d": {"electrons_per_atom": 1.8, "centre_eV": -2.52, "lower_mark_eV": -7.2, "upper_mark_eV": -0.3}, "Eu 4f": {"electrons_per_atom": 6.8, "centre_eV": -0.39, "lower_mark_eV": -0.5, "upper_mark_eV": -0.3}, "Tl 6s": {"electrons_per_atom": 1.4, "centre_eV": -6.42, "lower_mark_eV": -7.5, "upper_mark_eV": -4.5}, "Tl 6p": {"electrons_per_atom": 1.9, "centre_eV": -1.24, "lower_mark_eV": -4.5, "upper_mark_eV": -0.3}}, "states_at_the_fermi_level_per_eV_per_atom": 0.56, "mean_states_per_eV_per_atom_in_ranges_from_the_fermi_level": {"−1.5 to 0 eV": 1.78, "−0.3 to 0 eV": 1.13, "0 to 0.3 eV": 0.41, "0 to 1.5 eV": 0.42}, "shares_at_the_fermi_level_percent": {"Tl 6p": 48, "Eu 4f": 24, "Eu 5d": 20, "Tl 6s": 4, "the rest": 4}, "states_at_the_fermi_level_per_eV_per_atom_of_its_element": {"Eu 5d": 0.44, "Eu 4f": 0.53, "Tl 6s": 0.044, "Tl 6p": 0.53}}, "ground_state": {"method": "r²SCAN", "program": "our DFT code", "energy_above_hull_meV_per_atom": 0, "magnetic_order": "antiferromagnetic"}, "notes_on_the_results": {"notes": ["Within 1.5 eV of the Fermi level the density of states, per eV and atom and averaged over about 0.1 eV, is highest (7.37) at −0.40 eV. It stays above half of that from −0.47 to −0.28 eV. Within 1.5 eV of the Fermi level it is lowest (0.16) at +0.70 eV.", "The remaining notes are on the crystal's structure and ground state.", "In its magnetic order, a distortion strains the crystal by up to 0.6%, which is averaged out in the structure that is given."]}, "run_times": {"this_property": ["Our DFT code, r²SCAN single point with density of states (8 atoms, 245 k-points, 1,296-point k-mesh for the density of states, spin-polarised): 22 s on 16 vCPUs (Intel Xeon)."]}}